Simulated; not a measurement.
{"formula": "C10H32CuN2O14P4", "space_group": "P-1", "property": "effective masses", "method": {"name": "r²SCAN+rVV10 without spin–orbit coupling or phonons, as the bare bands' conductivity masses, averaged over each edge's carriers at 300 K", "program": "The DFT code and BoltzTraP2 26.3.1"}, "notes": ["A carrier's mass is the harmonic mean over directions.", "The distance to the next band is the least at one k-point, among the states within 0.1 eV of the edge.", "A density-of-states mass is that of one band with both spins which would hold as many carriers.", "The moments are held in their order, which a real crystal may have lost at 300 K. Another order, even of nearly the same energy, can halve or double a heavy mass.", "Values are capped at 50 mₑ. A heavier mass is only rough, and the interpolation's noise can make it far too light.", "Coordinates of k are in the reciprocal axes of the conventional cell.", "The remaining notes are on the crystal's structure and ground state.", "r²SCAN binds monovalent Cu in oxides too weakly against divalent Cu and the metal, by about 0.1 eV for each Cu atom in our test against measurement. So it makes Cu₂O unstable against CuO and Cu, though the real one is stable.", "Without a U, the gap in r²SCAN+rVV10 of a compound with moments on an open d shell can be several times too narrow.", "r²SCAN+rVV10 can choose the wrong magnetic order, or give one to a crystal that really has none."], "caution": "Some of these results are doubtful; see the notes after them.", "values": {"electron_mass_mₑ": "over 50", "electron_masses_by_direction_mₑ": {"at 2° from b": "over 50", "at 4° from the normal to the ab plane": "over 50", "at 2° from the normal to the bc plane": "over 50"}, "electron_density_of_states_mass_mₑ": 15, "effective_density_of_conduction_states_at_300_K_per_cm3": 1.4e+21, "conduction_bottom_at": "zone-boundary point k = (0.5, 0.5, 0)", "distance_to_the_next_conduction_band_of_its_spin_eV": 3.45, "distance_to_the_conduction_bottom_of_the_other_spin_eV": 3.45, "hole_mass_mₑ": "over 50", "hole_masses_by_direction_mₑ": {"at 17° from [1−1−1]": 46, "at 18° from [1−11]": "over 50", "at 20° from the normal to the bc plane": "over 50"}, "hole_density_of_states_mass_mₑ": 10, "effective_density_of_valence_states_at_300_K_per_cm3": 8.3e+20, "valence_top_at": "Γ", "distance_to_the_next_valence_band_of_its_spin_eV": 0.41, "distance_to_the_valence_top_of_the_other_spin_eV": 0.1}, "structure": {"cell": {"a": 5.522, "b": 9.95, "c": 10.487, "alpha": 67.74, "beta": 85.84, "gamma": 87.91}, "sites": [["N", "2i", 0.4609, 0.1561, 0.1745], ["H", "2i", 0.0094, 0.3607, 0.4876], ["H", "2i", 0.0088, 0.3554, 0.2607], ["H", "2i", 0.1847, 0.9205, 0.4772], ["H", "2i", 0.2306, 0.5172, 0.9501], ["H", "2i", 0.2314, 0.4898, 0.3974], ["H", "2i", 0.2659, 0.4215, 0.6505], ["H", "2i", 0.2621, 0.1654, 0.4574], ["H", "2i", 0.2821, 0.2364, 0.6748], ["H", "2i", 0.293, 0.4232, 0.1811], ["H", "2i", 0.3287, 0.8344, 0.2142], ["H", "2i", 0.4246, 0.7664, 0.8966], ["H", "2i", 0.4561, 0.8755, 0.733], ["H", "2i", 0.4628, 0.0655, 0.1478], ["H", "2i", 0.5032, 0.285, 0.3812], ["H", "2i", 0.4496, 0.1441, 0.8909], ["H", "2i", 0.523, 0.3537, 0.5824], ["Cu", "1a", 0, 0, 0], ["C", "2i", 0.1998, 0.3251, 0.2518], ["C", "2i", 0.2073, 0.2111, 0.1862], ["C", "2i", 0.206, 0.3763, 0.4672], ["C", "2i", 0.3048, 0.2786, 0.393], ["C", "2i", 0.3256, 0.3457, 0.6014], ["P", "2i", 0.0104, 0.0529, 0.2853], ["P", "2i", 0.1001, 0.2953, 0.0107], ["O", "2i", 0.0928, 0.9981, 0.8182], ["O", "2i", 0.151, 0.1884, 0.9399], ["O", "2i", 0.1589, 0.6573, 0.9752], ["O", "2i", 0.1824, 0.9032, 0.6284], ["O", "2i", 0.1868, 0.9327, 0.376], ["O", "2i", 0.2754, 0.4255, 0.9329], ["O", "2i", 0.3907, 0.8965, 0.1231]], "relaxed_in": "r²SCAN+rVV10", "starting_structure": "a measured one from the Crystallography Open Database"}, "ground_state": {"method": "r²SCAN+rVV10", "program": "dft", "energy_above_hull_meV_per_atom": 82, "magnetic_order": "ferromagnetic", "kind_of_order_is_decided_in_this_method": false}, "notes_on_the_results": {"notes": ["The conduction band comes within 0.02 eV of its bottom at Γ too.", "Electrons, whose edge lies at the zone-boundary point k = (0.5, 0.5, 0): 150 mₑ at 2° from b, 2200 at 4° from the normal to the ab plane and 6300 at 2° from the normal to the bc plane, with a harmonic mean of 420. Their band comes within 0.02 eV of that edge at Γ, where the gap counts as direct. Their density-of-states mass, that of one band with both spins which would hold as many carriers as all their valleys do, is 14.8 mₑ. At the edge's own wavevector, the next band of its spin lies 4.29 eV higher. Among the states within 0.1 eV of the edge, that vertical distance falls to about 3.45 eV. The other spin's edge lies about 3.45 eV higher.", "Holes, whose edge lies at Γ: 46.3 mₑ at 17° from [1−1−1], 110 at 18° from [1−11] and 410 at 20° from the normal to the bc plane, with a harmonic mean of 90. Their density-of-states mass, that of one band with both spins which would hold as many carriers as all their valleys do, is 10.3 mₑ. At the edge's own wavevector, the next band of its spin lies 0.43 eV lower. Among the states within 0.1 eV of the edge, that vertical distance falls to about 0.41 eV. The other spin's edge lies about 0.10 eV lower.", "HSE06 puts the valence top at zone-boundary point k = (0.5, 0, 0), so the holes' masses may differ from these.", "The gap of these bands, 2.16 eV, is well under HSE06's, 4.76, but HSE06 can overstate the gaps of such compounds, so either may be the nearer.", "The remaining notes are on the crystal's structure and ground state.", "The magnetic order is undecided, since the lowest states are too close to rank with confidence."], "on_the_method": {"known_error": "We have no test on magnets or on crystals of molecules or on bands as narrow as its electrons' and holes', whose masses depend strongly on the functional, and whose real carriers often hop as small polarons."}}, "run_times": {"this_property": ["r²SCAN+rVV10 single point with band energies, 4 runs (63 atoms, 96 k-points, spin-polarised): from 2.0 min (bands at 68 k-points) to 2.6 min (bands at 320 k-points) on 16 vCPUs, summing to 8.7 min.", "BoltzTraP2, band interpolation and Boltzmann transport (63 atoms, 5 bands, 78 irreducible k-points): 4 s on 4 vCPUs (Intel Xeon).", "Together these used 2.3 vCPU-hours."]}}